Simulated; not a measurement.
{"formula": "LaNiPdSbAs", "space_group": "P4/nmm", "property": "Mössbauer parameters", "of": {"nucleus": "121Sb"}, "method": {"name": "r²SCAN", "program": "dft", "known_error": "In our tests its isomer shifts missed 16 measured ones by 0.5 mm/s on average, and its quadrupole couplings missed 83 measured ones of various elements, three of them Sb's, by 10% in the median."}, "notes": ["The parameters are for atoms at rest. Velocities are for the γ ray of 37.13 keV. The coupling is eQVzz, for the ground level's tabulated quadrupole moment Q of −543 mb (Stone, IAEA, INDC(NDS)-0833, 2021).", "The isomer shift is against InSb, from the density at the nucleus by a straight line that is fitted to the measured shifts of 16 sites. In our tests that line put InSb itself at +0.47 mm/s, and not at zero. How well it ranks similar crystals hasn't been tested.", "Spin–orbit coupling is left out, which can move the gradients at and beside Sb. In our tests it moved some heavy elements' by next to nothing, and Bi's in Bi₂Se₃ by over half."], "values": {"sites": {"Sb": {"isomer_shift_mm_per_s": 1.82, "quadrupole_coupling_mm_per_s": -1.32, "Vzz_1e21_V_per_m2": 3.0, "asymmetry": 0, "Vzz_axis": "along c (towards a neighbouring Ni)"}}}, "structure": {"origin_choice": 2, "cell": {"a": 4.476, "c": 9.907}, "sites": [["La", "2c", 0.25, 0.25, 0.2689], ["Ni", "2c", 0.25, 0.25, 0.5945], ["Pd", "2a", 0.75, 0.25, 0], ["Sb", "2c", 0.25, 0.25, 0.8514], ["As", "2b", 0.75, 0.25, 0.5]], "relaxed_in": "r²SCAN", "starting_structure": "a calculated one from the Open Quantum Materials Database"}, "ground_state": {"method": "r²SCAN", "program": "dft", "energy_above_hull_meV_per_atom": 0, "magnetic_order": "none"}, "notes_on_the_results": {"notes": ["By Löwdin's projections, Sb's valence shell holds 1.52 s and 3.64 p electrons, of which the p orbital along the axis of Vzz holds 1.20 electrons, and the two across it 1.22 each on average. These counts move charge from anions to cations, so they compare only between sites with like neighbours, and to about 0.03 electron. In our tests an imbalance of under 0.2 electron followed the gradient poorly. In a few test crystals an s electron was worth about −19 mm/s of shift, and a p electron +1."]}, "run_times": {"this_property": ["r²SCAN single point with electric field gradients, 2 runs (10 atoms): 16 s (968 k-points) and 27 s (1,944 k-points) on 16 vCPUs (AMD EPYC).", "r²SCAN single point (10 atoms, 432 k-points): 34 s on 4 vCPUs (AMD EPYC).", "Together these used 14 vCPU-minutes."]}}